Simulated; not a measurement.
{"material": "amorphous Sc₀.₈Hf₀.₂O₁.₆ on GaN", "family": "amorphous insulators on GaN and silicon carbide", "design": {"channel": "GaN", "host": "Sc", "guest": "Hf", "share": 0.2, "nitrogen": 0}, "what": "one periodic stack of partly crystallised Sc₀.₈Hf₀.₂O₁.₆ and GaN(0001), with two interfaces", "formula": "Ga120Hf8Sc32H18N120O73", "method": "Quenched from the melt with the learned potential PET-MAD, and partly relaxed in r²SCAN with the channel's inner planes held. The barriers use this stack's line-up, HSE06 edges for the channel, and dielectric-dependent PBE0 edges for the vibrating glass. The channel is two mirrored halves, whose backs are capped with hydrogen and face each other across a gap.", "check_against_measurements": {"summary": "Barriers for holes were compared with 18 photoemission values from three groups, mostly of simple oxides on GaN. A change of insulator within one group's values was 0.63 eV off, against 1.03 eV for predicting no change, but among the metal oxides alone it was hardly better than predicting no change. Barriers for electrons failed the same check (1.6 eV off, no better than no change), and oxynitrides, the interface's own dipole and the other properties are unchecked.", "properties": {"barrier for holes": {"bar": "missed, with an error in a change of 0.63 eV, where 0.5 was allowed and predicting no change gives 1.03", "least_change_taken_as_resolved": "0.65 eV"}}, "failed": {"barrier for electrons": "an error in a change of 1.63 eV, against a bar of 0.50 and 1.60 for predicting no change"}}, "known_limit": "Against 12 measured cases on GaN and SiC, ten of this method's conduction edges were within about 0.8 eV, as often high as low. MgO's was about 3 eV too low, and that of an oxide of Al and Ti 1.5 eV too high. So a change in the barrier for electrons between insulators was no better than predicting none.", "caveats": ["By our own rule, a cell is partly crystallised if its cations' strongest Bragg peak is over half a perfect crystal's. Glassy ones have 0.15 to 0.4 of it, and some lie between.", "The hybrid's gaps of these glasses can miss those of real films by about 2 eV either way. Silica's is 9.9 eV against a measured 8.9 (Afanas'ev and Stesmans, 2000), and MgO's barriers on GaN are 2.3 eV for holes and 0.1 for electrons, against a measured 1.2 and 2.8 (Supardan and colleagues, 2019)."], "quench_ps": 13.8, "partly_crystallised": true, "strongest_bragg_peak_of_the_cations": 0.589, "barriers_ev": {"electrons": 1.756, "holes": 1.064}, "r2scan_gap_at_one_k_point_ev": 2.401, "largest_force_left_ev_angstrom": 0.061, "structure_from_learned_potential": {"lattice_angstrom": [[9.567, 5.524, 0.0], [-9.567, 5.524, 0.0], [0.0, 0.0, 44.076]], "sites_fractional": [["Ga", 0.9981, 0.5004, 0.637], ["Ga", 0.1636, 0.8328, 0.6372], ["Ga", 0.998, 0.9988, 0.6358], ["Ga", 0.1658, 0.3337, 0.6362], ["Ga", 0.3288, 0.6638, 0.6364], ["Ga", 0.3309, 0.1657, 0.6372], ["Ga", 0.4977, 0.4992, 0.6379], ["Ga", 0.6647, 0.8324, 0.6358], ["Ga", 0.4951, 0.9999, 0.6351], ["Ga", 0.6623, 0.3325, 0.6358], ["Ga", 0.8305, 0.6675, 0.6374], ["Ga", 0.8325, 0.1681, 0.6339], ["N", 0.164, 0.6671, 0.6224], ["N", 0.3274, 0.9989, 0.6215], ["N", 0.1644, 0.1655, 0.622], ["N", 0.3335, 0.5004, 0.622], ["N", 0.4969, 0.8315, 0.622], ["N", 0.4962, 0.3331, 0.6223], ["N", 0.6632, 0.6647, 0.6223], ["N", 0.8315, 0.9991, 0.6216], ["N", 0.6632, 0.166, 0.6213], ["N", 0.8308, 0.5009, 0.6226], ["N", 0.9979, 0.8322, 0.6221], ["N", 0.0008, 0.336, 0.6215], ["Ga", 0.1664, 0.6669, 0.5779], ["Ga", 0.332, 0.9998, 0.5775], ["Ga", 0.1667, 0.1666, 0.5777], ["Ga", 0.3339, 0.5001, 0.5778], ["Ga", 0.4995, 0.8328, 0.5777], ["Ga", 0.4992, 0.3334, 0.5779], ["Ga", 0.6662, 0.6659, 0.5779], ["Ga", 0.8333, 0.9995, 0.5773], ["Ga", 0.6659, 0.1666, 0.5772], ["Ga", 0.8333, 0.5005, 0.578], ["Ga", 0.9999, 0.833, 0.5778], ["Ga", 0.0009, 0.3345, 0.5774], ["N", 0.0, 0.5, 0.5631], ["N", 0.1667, 0.8333, 0.5631], ["N", 0.0, 0.0, 0.5631], ["N", 0.1667, 0.3333, 0.5631], ["N", 0.3333, 0.6667, 0.5631], ["N", 0.3333, 0.1667, 0.5631], ["N", 0.5, 0.5, 0.5631], ["N", 0.6667, 0.8333, 0.5631], ["N", 0.5, 0.0, 0.5631], ["N", 0.6667, 0.3333, 0.5631], ["N", 0.8333, 0.6667, 0.5631], ["N", 0.8333, 0.1667, 0.5631], ["Ga", 0.0, 0.5, 0.5187], ["Ga", 0.1667, 0.8333, 0.5187], ["Ga", 0.0, 0.0, 0.5187], ["Ga", 0.1667, 0.3333, 0.5187], ["Ga", 0.3333, 0.6667, 0.5187], ["Ga", 0.3333, 0.1667, 0.5187], ["Ga", 0.5, 0.5, 0.5187], ["Ga", 0.6667, 0.8333, 0.5187], ["Ga", 0.5, 0.0, 0.5187], ["Ga", 0.6667, 0.3333, 0.5187], ["Ga", 0.8333, 0.6667, 0.5187], ["Ga", 0.8333, 0.1667, 0.5187], ["N", 0.1667, 0.6667, 0.5042], ["N", 0.3333, 1.0, 0.5042], ["N", 0.1667, 0.1667, 0.5042], ["N", 0.3333, 0.5, 0.5042], ["N", 0.5, 0.8333, 0.5042], ["N", 0.5, 0.3333, 0.5042], ["N", 0.6667, 0.6667, 0.5042], ["N", 0.8333, 1.0, 0.5042], ["N", 0.6667, 0.1667, 0.5042], ["N", 0.8333, 0.5, 0.5042], ["N", 0.0, 0.8333, 0.5042], ["N", 1.0, 0.3333, 0.5042], ["Ga", 0.1667, 0.6667, 0.4598], ["Ga", 0.3333, 1.0, 0.4598], ["Ga", 0.1667, 0.1667, 0.4598], ["Ga", 0.3333, 0.5, 0.4598], ["Ga", 0.5, 0.8333, 0.4598], ["Ga", 0.5, 0.3333, 0.4598], ["Ga", 0.6667, 0.6667, 0.4598], ["Ga", 0.8333, 1.0, 0.4598], ["Ga", 0.6667, 0.1667, 0.4598], ["Ga", 0.8333, 0.5, 0.4598], ["Ga", 0.0, 0.8333, 0.4598], ["Ga", 1.0, 0.3333, 0.4598], ["N", 0.0, 0.5, 0.4453], ["N", 0.1667, 0.8333, 0.4453], ["N", 0.0, 0.0, 0.4453], ["N", 0.1667, 0.3333, 0.4453], ["N", 0.3333, 0.6667, 0.4453], ["N", 0.3333, 0.1667, 0.4453], ["N", 0.5, 0.5, 0.4453], ["N", 0.6667, 0.8333, 0.4453], ["N", 0.5, 0.0, 0.4453], ["N", 0.6667, 0.3333, 0.4453], ["N", 0.8333, 0.6667, 0.4453], ["N", 0.8333, 0.1667, 0.4453], ["Ga", 0.0, 0.5, 0.4009], ["Ga", 0.1667, 0.8333, 0.4009], ["Ga", 0.0, 0.0, 0.4009], ["Ga", 0.1667, 0.3333, 0.4009], ["Ga", 0.3333, 0.6667, 0.4009], ["Ga", 0.3333, 0.1667, 0.4009], ["Ga", 0.5, 0.5, 0.4009], ["Ga", 0.6667, 0.8333, 0.4009], ["Ga", 0.5, 0.0, 0.4009], ["Ga", 0.6667, 0.3333, 0.4009], ["Ga", 0.8333, 0.6667, 0.4009], ["Ga", 0.8333, 0.1667, 0.4009], ["N", 0.1667, 0.6667, 0.3863], ["N", 0.3333, 1.0, 0.3863], ["N", 0.1667, 0.1667, 0.3863], ["N", 0.3333, 0.5, 0.3863], ["N", 0.5, 0.8333, 0.3863], ["N", 0.5, 0.3333, 0.3863], ["N", 0.6667, 0.6667, 0.3863], ["N", 0.8333, 1.0, 0.3863], ["N", 0.6667, 0.1667, 0.3863], ["N", 0.8333, 0.5, 0.3863], ["N", 0.0, 0.8333, 0.3863], ["N", 1.0, 0.3333, 0.3863], ["H", 0.3333, 1.0, 0.3632], ["H", 0.1667, 0.1667, 0.3632], ["H", 0.3333, 0.5, 0.3632], ["H", 0.5, 0.8333, 0.3632], ["H", 0.6667, 0.6667, 0.3632], ["H", 0.6667, 0.1667, 0.3632], ["H", 0.8333, 0.5, 0.3632], ["H", 0.0, 0.8333, 0.3632], ["H", 1.0, 0.3333, 0.3632], ["Ga", 0.005, 0.5018, 0.9991], ["Ga", 0.169, 0.8314, 0.9996], ["Ga", 0.0033, 0.9976, 0.0003], ["Ga", 0.1723, 0.338, 0.9999], ["Ga", 0.3382, 0.6683, 0.9991], ["Ga", 0.3372, 0.1682, 0.0077], ["Ga", 0.5071, 0.5032, 0.9983], ["Ga", 0.6707, 0.8338, 0.0002], ["Ga", 0.5059, 0.0027, 0.999], ["Ga", 0.6692, 0.3329, 0.9983], ["Ga", 0.8383, 0.6691, 0.9978], ["Ga", 0.8376, 0.1688, 0.0014], ["N", 0.1717, 0.6674, 0.0144], ["N", 0.3356, 0.9997, 0.0142], ["N", 0.1688, 0.1682, 0.0142], ["N", 0.3405, 0.5026, 0.014], ["N", 0.5039, 0.8339, 0.0145], ["N", 0.503, 0.3366, 0.0149], ["N", 0.6714, 0.6672, 0.014], ["N", 0.8375, 0.0005, 0.0147], ["N", 0.6705, 0.1685, 0.0145], ["N", 0.8368, 0.5013, 0.0129], ["N", 0.0041, 0.8327, 0.0148], ["N", 0.005, 0.3359, 0.015], ["Ga", 0.1673, 0.6662, 0.0586], ["Ga", 0.3336, 0.9978, 0.0595], ["Ga", 0.1651, 0.1669, 0.0596], ["Ga", 0.3349, 0.501, 0.0584], ["Ga", 0.5004, 0.833, 0.0586], ["Ga", 0.5025, 0.3361, 0.0596], ["Ga", 0.6677, 0.6669, 0.0583], ["Ga", 0.8334, 0.9998, 0.0589], ["Ga", 0.667, 0.1669, 0.0586], ["Ga", 0.8342, 0.5007, 0.0578], ["Ga", 0.0, 0.8325, 0.0587], ["Ga", 0.0006, 0.3342, 0.059], ["N", 0.0, 0.5, 0.0734], ["N", 0.1667, 0.8333, 0.0734], ["N", 0.0, 0.0, 0.0734], ["N", 0.1667, 0.3333, 0.0734], ["N", 0.3333, 0.6667, 0.0734], ["N", 0.3333, 0.1667, 0.0734], ["N", 0.5, 0.5, 0.0734], ["N", 0.6667, 0.8333, 0.0734], ["N", 0.5, 0.0, 0.0734], ["N", 0.6667, 0.3333, 0.0734], ["N", 0.8333, 0.6667, 0.0734], ["N", 0.8333, 0.1667, 0.0734], ["Ga", 0.0, 0.5, 0.1178], ["Ga", 0.1667, 0.8333, 0.1178], ["Ga", 0.0, 0.0, 0.1178], ["Ga", 0.1667, 0.3333, 0.1178], ["Ga", 0.3333, 0.6667, 0.1178], ["Ga", 0.3333, 0.1667, 0.1178], ["Ga", 0.5, 0.5, 0.1178], ["Ga", 0.6667, 0.8333, 0.1178], ["Ga", 0.5, 0.0, 0.1178], ["Ga", 0.6667, 0.3333, 0.1178], ["Ga", 0.8333, 0.6667, 0.1178], ["Ga", 0.8333, 0.1667, 0.1178], ["N", 0.1667, 0.6667, 0.1324], ["N", 0.3333, 1.0, 0.1324], ["N", 0.1667, 0.1667, 0.1324], ["N", 0.3333, 0.5, 0.1324], ["N", 0.5, 0.8333, 0.1324], ["N", 0.5, 0.3333, 0.1324], ["N", 0.6667, 0.6667, 0.1324], ["N", 0.8333, 1.0, 0.1324], ["N", 0.6667, 0.1667, 0.1324], ["N", 0.8333, 0.5, 0.1324], ["N", 0.0, 0.8333, 0.1324], ["N", 1.0, 0.3333, 0.1324], ["Ga", 0.1667, 0.6667, 0.1768], ["Ga", 0.3333, 1.0, 0.1768], ["Ga", 0.1667, 0.1667, 0.1768], ["Ga", 0.3333, 0.5, 0.1768], ["Ga", 0.5, 0.8333, 0.1768], ["Ga", 0.5, 0.3333, 0.1768], ["Ga", 0.6667, 0.6667, 0.1768], ["Ga", 0.8333, 1.0, 0.1768], ["Ga", 0.6667, 0.1667, 0.1768], ["Ga", 0.8333, 0.5, 0.1768], ["Ga", 0.0, 0.8333, 0.1768], ["Ga", 1.0, 0.3333, 0.1768], ["N", 0.0, 0.5, 0.1913], ["N", 0.1667, 0.8333, 0.1913], ["N", 0.0, 0.0, 0.1913], ["N", 0.1667, 0.3333, 0.1913], ["N", 0.3333, 0.6667, 0.1913], ["N", 0.3333, 0.1667, 0.1913], ["N", 0.5, 0.5, 0.1913], ["N", 0.6667, 0.8333, 0.1913], ["N", 0.5, 0.0, 0.1913], ["N", 0.6667, 0.3333, 0.1913], ["N", 0.8333, 0.6667, 0.1913], ["N", 0.8333, 0.1667, 0.1913], ["Ga", 0.0, 0.5, 0.2357], ["Ga", 0.1667, 0.8333, 0.2357], ["Ga", 0.0, 0.0, 0.2357], ["Ga", 0.1667, 0.3333, 0.2357], ["Ga", 0.3333, 0.6667, 0.2357], ["Ga", 0.3333, 0.1667, 0.2357], ["Ga", 0.5, 0.5, 0.2357], ["Ga", 0.6667, 0.8333, 0.2357], ["Ga", 0.5, 0.0, 0.2357], ["Ga", 0.6667, 0.3333, 0.2357], ["Ga", 0.8333, 0.6667, 0.2357], ["Ga", 0.8333, 0.1667, 0.2357], ["N", 0.1667, 0.6667, 0.2502], ["N", 0.3333, 1.0, 0.2502], ["N", 0.1667, 0.1667, 0.2502], ["N", 0.3333, 0.5, 0.2502], ["N", 0.5, 0.8333, 0.2502], ["N", 0.5, 0.3333, 0.2502], ["N", 0.6667, 0.6667, 0.2502], ["N", 0.8333, 1.0, 0.2502], ["N", 0.6667, 0.1667, 0.2502], ["N", 0.8333, 0.5, 0.2502], ["N", 0.0, 0.8333, 0.2502], ["N", 1.0, 0.3333, 0.2502], ["H", 0.3333, 1.0, 0.2734], ["H", 0.1667, 0.1667, 0.2734], ["H", 0.3333, 0.5, 0.2734], ["H", 0.5, 0.8333, 0.2734], ["H", 0.6667, 0.6667, 0.2734], ["H", 0.6667, 0.1667, 0.2734], ["H", 0.8333, 0.5, 0.2734], ["H", 0.0, 0.8333, 0.2734], ["H", 1.0, 0.3333, 0.2734], ["O", 0.3174, 0.6525, 0.6789], ["Sc", 0.3608, 0.0025, 0.8895], ["O", 0.8351, 0.8305, 0.7953], ["O", 0.3544, 0.8171, 0.9034], ["O", 0.8663, 0.1752, 0.9597], ["O", 0.6967, 0.4936, 0.795], ["Sc", 0.1282, 0.4393, 0.8635], ["O", 0.0875, 0.3856, 0.8171], ["O", 0.6592, 0.3269, 0.6779], ["O", 0.7939, 0.1252, 0.8484], ["O", 0.9989, 0.0063, 0.8478], ["O", 0.6514, 0.937, 0.7768], ["Sc", 0.5132, 0.8502, 0.9357], ["O", 0.4575, 0.1489, 0.7349], ["O", 0.6707, 0.5133, 0.7304], ["Hf", 0.8268, 0.52, 0.7612], ["Sc", 0.6603, 0.6682, 0.7077], ["O", 0.331, 0.3167, 0.7276], ["Hf", 0.0132, 0.331, 0.9336], ["Sc", 0.6679, 0.6626, 0.8174], ["O", 0.8382, 0.1781, 0.6756], ["O", 0.7169, 0.3305, 0.8519], ["O", 0.3538, 0.3233, 0.9113], ["Sc", 0.4544, 0.7605, 0.8706], ["O", 0.991, 0.5096, 0.8469], ["Sc", 0.8222, 0.3286, 0.6972], ["O", 0.1892, 0.3345, 0.6774], ["Sc", 0.3406, 0.4953, 0.8133], ["Sc", 0.325, 0.9923, 0.705], ["O", 0.5055, 0.6548, 0.7933], ["O", 0.0096, 0.1645, 0.9075], ["O", 0.5001, 0.4764, 0.8332], ["O", 0.4393, 0.1992, 0.7955], ["Sc", 0.2963, 0.177, 0.7648], ["O", 0.9395, 0.1535, 0.7911], ["Sc", 0.5703, 0.3477, 0.8244], ["O", 0.8859, 0.3385, 0.9002], ["O", 0.6784, 0.8405, 0.9574], ["Sc", 0.1465, 0.6392, 0.7085], ["O", 0.851, 0.8534, 0.9072], ["O", 0.3285, 0.1103, 0.8557], ["O", 0.9814, 0.6591, 0.7285], ["Sc", 0.1564, 0.1695, 0.7028], ["O", 0.1575, 0.4803, 0.7293], ["Hf", 0.02, 0.8405, 0.9301], ["O", 0.1474, 0.826, 0.6805], ["Sc", 0.9916, 0.8351, 0.8194], ["O", 0.3336, 0.8218, 0.727], ["Sc", 0.6225, 0.9907, 0.8192], ["Sc", 0.8277, 0.0231, 0.701], ["Sc", 0.6835, 0.6707, 0.9282], ["O", 0.1666, 0.0315, 0.7981], ["O", 0.7519, 0.3136, 0.7399], ["O", 0.6632, 0.8396, 0.6782], ["Sc", 0.4905, 0.8376, 0.6991], ["O", 0.5204, 0.5129, 0.9557], ["O", 0.2363, 0.311, 0.7848], ["Hf", 0.9876, 0.8258, 0.7077], ["O", 0.1859, 0.9955, 0.9072], ["O", 0.6971, 0.0012, 0.9035], ["Sc", 0.8553, 0.0097, 0.9363], ["O", 0.9852, 0.1479, 0.7312], ["O", 0.6871, 0.1848, 0.7979], ["O", 0.1838, 0.3533, 0.9583], ["O", 0.3434, 0.6693, 0.9566], ["O", 0.9788, 0.6792, 0.7889], ["Sc", 0.3231, 0.4901, 0.7064], ["Sc", 0.8588, 0.5561, 0.8754], ["O", 0.5088, 0.6768, 0.9066], ["Sc", 0.3515, 0.4914, 0.9308], ["O", 0.5043, 0.5007, 0.681], ["O", 0.1731, 0.8112, 0.8283], ["O", 0.9952, 0.001, 0.6786], ["O", 0.1514, 0.8092, 0.9579], ["O", 0.4902, 0.6792, 0.7271], ["Hf", 0.1005, 0.6146, 0.8088], ["O", 0.1598, 0.0045, 0.7279], ["Hf", 0.3304, 0.0055, 0.8186], ["O", 0.0207, 0.6839, 0.9048], ["Hf", 0.6012, 0.1086, 0.757], ["O", 0.99, 0.4965, 0.6791], ["O", 0.8299, 0.6984, 0.6787], ["Sc", 0.8436, 0.9724, 0.7676], ["O", 0.301, 0.606, 0.8476], ["Sc", 0.8649, 0.3076, 0.8201], ["O", 0.4605, 0.9771, 0.6759], ["O", 0.844, 0.6952, 0.9564], ["Hf", 0.7121, 0.1845, 0.8846], ["Sc", 0.547, 0.3449, 0.924], ["O", 0.0055, 0.9881, 0.9586], ["O", 0.4393, 0.95, 0.7871], ["Sc", 0.8211, 0.9552, 0.8693], ["Sc", 0.439, 0.7571, 0.7672], ["O", 0.5379, 0.1712, 0.902], ["O", 0.3325, 0.1609, 0.6794], ["O", 0.8302, 0.8504, 0.7278], ["O", 0.9463, 0.4378, 0.7811], ["Sc", 0.1732, 0.6669, 0.9306], ["O", 0.2537, 0.6147, 0.7847], ["O", 0.6417, 0.8311, 0.8454], ["O", 0.1969, 0.3014, 0.8551], ["O", 0.0266, 0.4982, 0.9572], ["Sc", 0.1943, 0.1718, 0.8882], ["Sc", 0.0732, 0.3434, 0.7669], ["O", 0.6567, 0.0202, 0.7231], ["O", 0.8373, 0.6854, 0.8466], ["O", 0.4967, 0.985, 0.9588], ["O", 0.1796, 0.4941, 0.9081], ["Sc", 0.0972, 0.1746, 0.8193], ["Sc", 0.5188, 0.3378, 0.7078], ["O", 0.631, 0.3193, 0.9589], ["O", 0.4701, 0.9648, 0.8502], ["O", 0.6934, 0.5189, 0.9034]]}, "structure_after_r2scan": {"lattice_angstrom": [[9.567, 5.524, 0.0], [-9.567, 5.524, 0.0], [0.0, 0.0, 44.076]], "sites_fractional": [["Ga", 0.9993, 0.501, 0.6372], ["Ga", 0.1645, 0.8334, 0.6373], ["Ga", 0.999, 0.9997, 0.6361], ["Ga", 0.1672, 0.3342, 0.6364], ["Ga", 0.3297, 0.6641, 0.6366], ["Ga", 0.3321, 0.1661, 0.6373], ["Ga", 0.4991, 0.4998, 0.638], ["Ga", 0.666, 0.8333, 0.636], ["Ga", 0.4961, 0.0003, 0.6352], ["Ga", 0.6635, 0.3327, 0.6361], ["Ga", 0.8317, 0.6685, 0.6376], ["Ga", 0.8338, 0.1686, 0.6343], ["N", 0.1651, 0.6677, 0.6226], ["N", 0.3286, 0.9993, 0.6216], ["N", 0.1657, 0.1661, 0.6221], ["N", 0.3347, 0.5009, 0.6222], ["N", 0.4979, 0.8319, 0.6222], ["N", 0.4975, 0.3337, 0.6225], ["N", 0.6646, 0.6657, 0.6225], ["N", 0.8327, 0.9999, 0.6217], ["N", 0.6646, 0.1665, 0.6215], ["N", 0.8319, 0.5015, 0.6228], ["N", 0.9989, 0.8331, 0.6222], ["N", 0.0019, 0.3364, 0.6216], ["Ga", 0.1665, 0.667, 0.578], ["Ga", 0.3321, 0.9999, 0.5777], ["Ga", 0.1668, 0.1666, 0.5779], ["Ga", 0.3341, 0.5003, 0.578], ["Ga", 0.4996, 0.8329, 0.5778], ["Ga", 0.4994, 0.3335, 0.578], ["Ga", 0.6663, 0.6661, 0.5781], ["Ga", 0.8334, 0.9997, 0.5775], ["Ga", 0.6661, 0.1667, 0.5774], ["Ga", 0.8334, 0.5007, 0.5782], ["Ga", 1.0, 0.8332, 0.578], ["Ga", 0.0011, 0.3345, 0.5776], ["N", 0.0, 0.5, 0.5631], ["N", 0.1667, 0.8333, 0.5631], ["N", 0.0, 0.0, 0.5631], ["N", 0.1667, 0.3333, 0.5631], ["N", 0.3333, 0.6667, 0.5631], ["N", 0.3333, 0.1667, 0.5631], ["N", 0.5, 0.5, 0.5631], ["N", 0.6667, 0.8333, 0.5631], ["N", 0.5, 0.0, 0.5631], ["N", 0.6667, 0.3333, 0.5631], ["N", 0.8333, 0.6667, 0.5631], ["N", 0.8333, 0.1667, 0.5631], ["Ga", 0.0, 0.5, 0.5187], ["Ga", 0.1667, 0.8333, 0.5187], ["Ga", 0.0, 0.0, 0.5187], ["Ga", 0.1667, 0.3333, 0.5187], ["Ga", 0.3333, 0.6667, 0.5187], ["Ga", 0.3333, 0.1667, 0.5187], ["Ga", 0.5, 0.5, 0.5187], ["Ga", 0.6667, 0.8333, 0.5187], ["Ga", 0.5, 0.0, 0.5187], ["Ga", 0.6667, 0.3333, 0.5187], ["Ga", 0.8333, 0.6667, 0.5187], ["Ga", 0.8333, 0.1667, 0.5187], ["N", 0.1667, 0.6667, 0.5042], ["N", 0.3333, 1.0, 0.5042], ["N", 0.1667, 0.1667, 0.5042], ["N", 0.3333, 0.5, 0.5042], ["N", 0.5, 0.8333, 0.5042], ["N", 0.5, 0.3333, 0.5042], ["N", 0.6667, 0.6667, 0.5042], ["N", 0.8333, 1.0, 0.5042], ["N", 0.6667, 0.1667, 0.5042], ["N", 0.8333, 0.5, 0.5042], ["N", 0.0, 0.8333, 0.5042], ["N", 1.0, 0.3333, 0.5042], ["Ga", 0.1667, 0.6667, 0.4598], ["Ga", 0.3333, 1.0, 0.4598], ["Ga", 0.1667, 0.1667, 0.4598], ["Ga", 0.3333, 0.5, 0.4598], ["Ga", 0.5, 0.8333, 0.4598], ["Ga", 0.5, 0.3333, 0.4598], ["Ga", 0.6667, 0.6667, 0.4598], ["Ga", 0.8333, 1.0, 0.4598], ["Ga", 0.6667, 0.1667, 0.4598], ["Ga", 0.8333, 0.5, 0.4598], ["Ga", 0.0, 0.8333, 0.4598], ["Ga", 1.0, 0.3333, 0.4598], ["N", 0.0, 0.5, 0.4453], ["N", 0.1667, 0.8333, 0.4453], ["N", 0.0, 0.0, 0.4453], ["N", 0.1667, 0.3333, 0.4453], ["N", 0.3333, 0.6667, 0.4453], ["N", 0.3333, 0.1667, 0.4453], ["N", 0.5, 0.5, 0.4453], ["N", 0.6667, 0.8333, 0.4453], ["N", 0.5, 0.0, 0.4453], ["N", 0.6667, 0.3333, 0.4453], ["N", 0.8333, 0.6667, 0.4453], ["N", 0.8333, 0.1667, 0.4453], ["Ga", 0.0, 0.5, 0.4009], ["Ga", 0.1667, 0.8333, 0.4009], ["Ga", 0.0, 0.0, 0.4009], ["Ga", 0.1667, 0.3333, 0.4009], ["Ga", 0.3333, 0.6667, 0.4009], ["Ga", 0.3333, 0.1667, 0.4009], ["Ga", 0.5, 0.5, 0.4009], ["Ga", 0.6667, 0.8333, 0.4009], ["Ga", 0.5, 0.0, 0.4009], ["Ga", 0.6667, 0.3333, 0.4009], ["Ga", 0.8333, 0.6667, 0.4009], ["Ga", 0.8333, 0.1667, 0.4009], ["N", 0.1667, 0.6667, 0.3863], ["N", 0.3333, 1.0, 0.3863], ["N", 0.1667, 0.1667, 0.3863], ["N", 0.3333, 0.5, 0.3863], ["N", 0.5, 0.8333, 0.3863], ["N", 0.5, 0.3333, 0.3863], ["N", 0.6667, 0.6667, 0.3863], ["N", 0.8333, 1.0, 0.3863], ["N", 0.6667, 0.1667, 0.3863], ["N", 0.8333, 0.5, 0.3863], ["N", 0.0, 0.8333, 0.3863], ["N", 1.0, 0.3333, 0.3863], ["H", 0.3333, 1.0, 0.3632], ["H", 0.1667, 0.1667, 0.3632], ["H", 0.3333, 0.5, 0.3632], ["H", 0.5, 0.8333, 0.3632], ["H", 0.6667, 0.6667, 0.3632], ["H", 0.6667, 0.1667, 0.3632], ["H", 0.8333, 0.5, 0.3632], ["H", 0.0, 0.8333, 0.3632], ["H", 1.0, 0.3333, 0.3632], ["Ga", 0.0028, 0.5003, 0.999], ["Ga", 0.1667, 0.8301, 0.9995], ["Ga", 0.0015, 0.9966, 0.0002], ["Ga", 0.1694, 0.3366, 0.9997], ["Ga", 0.3357, 0.6671, 0.999], ["Ga", 0.3365, 0.1683, 0.007], ["Ga", 0.5045, 0.502, 0.9984], ["Ga", 0.6683, 0.8325, 0.0003], ["Ga", 0.5038, 0.0019, 0.9991], ["Ga", 0.6656, 0.3316, 0.9985], ["Ga", 0.8357, 0.6679, 0.998], ["Ga", 0.8357, 0.1677, 0.0016], ["N", 0.1695, 0.6663, 0.0144], ["N", 0.3335, 0.999, 0.0142], ["N", 0.1673, 0.1673, 0.0141], ["N", 0.3379, 0.5014, 0.0139], ["N", 0.5018, 0.8328, 0.0146], ["N", 0.5009, 0.3366, 0.0154], ["N", 0.6693, 0.6662, 0.0141], ["N", 0.8358, 0.9993, 0.0147], ["N", 0.6688, 0.1676, 0.0146], ["N", 0.8346, 0.5, 0.0128], ["N", 0.0022, 0.8317, 0.0148], ["N", 0.0031, 0.3349, 0.015], ["Ga", 0.1671, 0.6661, 0.0585], ["Ga", 0.3333, 0.9979, 0.0592], ["Ga", 0.1651, 0.1669, 0.0593], ["Ga", 0.3345, 0.5008, 0.0582], ["Ga", 0.5001, 0.8328, 0.0585], ["Ga", 0.5019, 0.336, 0.0596], ["Ga", 0.6673, 0.6666, 0.0583], ["Ga", 0.8331, 0.9995, 0.0588], ["Ga", 0.6668, 0.1669, 0.0586], ["Ga", 0.8338, 0.5004, 0.0577], ["Ga", 0.9998, 0.8324, 0.0586], ["Ga", 0.0004, 0.3342, 0.0589], ["N", 0.0, 0.5, 0.0734], ["N", 0.1667, 0.8333, 0.0734], ["N", 0.0, 0.0, 0.0734], ["N", 0.1667, 0.3333, 0.0734], ["N", 0.3333, 0.6667, 0.0734], ["N", 0.3333, 0.1667, 0.0734], ["N", 0.5, 0.5, 0.0734], ["N", 0.6667, 0.8333, 0.0734], ["N", 0.5, 0.0, 0.0734], ["N", 0.6667, 0.3333, 0.0734], ["N", 0.8333, 0.6667, 0.0734], ["N", 0.8333, 0.1667, 0.0734], ["Ga", 0.0, 0.5, 0.1178], ["Ga", 0.1667, 0.8333, 0.1178], ["Ga", 0.0, 0.0, 0.1178], ["Ga", 0.1667, 0.3333, 0.1178], ["Ga", 0.3333, 0.6667, 0.1178], ["Ga", 0.3333, 0.1667, 0.1178], ["Ga", 0.5, 0.5, 0.1178], ["Ga", 0.6667, 0.8333, 0.1178], ["Ga", 0.5, 0.0, 0.1178], ["Ga", 0.6667, 0.3333, 0.1178], ["Ga", 0.8333, 0.6667, 0.1178], ["Ga", 0.8333, 0.1667, 0.1178], ["N", 0.1667, 0.6667, 0.1324], ["N", 0.3333, 1.0, 0.1324], ["N", 0.1667, 0.1667, 0.1324], ["N", 0.3333, 0.5, 0.1324], ["N", 0.5, 0.8333, 0.1324], ["N", 0.5, 0.3333, 0.1324], ["N", 0.6667, 0.6667, 0.1324], ["N", 0.8333, 1.0, 0.1324], ["N", 0.6667, 0.1667, 0.1324], ["N", 0.8333, 0.5, 0.1324], ["N", 0.0, 0.8333, 0.1324], ["N", 1.0, 0.3333, 0.1324], ["Ga", 0.1667, 0.6667, 0.1768], ["Ga", 0.3333, 1.0, 0.1768], ["Ga", 0.1667, 0.1667, 0.1768], ["Ga", 0.3333, 0.5, 0.1768], ["Ga", 0.5, 0.8333, 0.1768], ["Ga", 0.5, 0.3333, 0.1768], ["Ga", 0.6667, 0.6667, 0.1768], ["Ga", 0.8333, 1.0, 0.1768], ["Ga", 0.6667, 0.1667, 0.1768], ["Ga", 0.8333, 0.5, 0.1768], ["Ga", 0.0, 0.8333, 0.1768], ["Ga", 1.0, 0.3333, 0.1768], ["N", 0.0, 0.5, 0.1913], ["N", 0.1667, 0.8333, 0.1913], ["N", 0.0, 0.0, 0.1913], ["N", 0.1667, 0.3333, 0.1913], ["N", 0.3333, 0.6667, 0.1913], ["N", 0.3333, 0.1667, 0.1913], ["N", 0.5, 0.5, 0.1913], ["N", 0.6667, 0.8333, 0.1913], ["N", 0.5, 0.0, 0.1913], ["N", 0.6667, 0.3333, 0.1913], ["N", 0.8333, 0.6667, 0.1913], ["N", 0.8333, 0.1667, 0.1913], ["Ga", 0.0, 0.5, 0.2357], ["Ga", 0.1667, 0.8333, 0.2357], ["Ga", 0.0, 0.0, 0.2357], ["Ga", 0.1667, 0.3333, 0.2357], ["Ga", 0.3333, 0.6667, 0.2357], ["Ga", 0.3333, 0.1667, 0.2357], ["Ga", 0.5, 0.5, 0.2357], ["Ga", 0.6667, 0.8333, 0.2357], ["Ga", 0.5, 0.0, 0.2357], ["Ga", 0.6667, 0.3333, 0.2357], ["Ga", 0.8333, 0.6667, 0.2357], ["Ga", 0.8333, 0.1667, 0.2357], ["N", 0.1667, 0.6667, 0.2502], ["N", 0.3333, 1.0, 0.2502], ["N", 0.1667, 0.1667, 0.2502], ["N", 0.3333, 0.5, 0.2502], ["N", 0.5, 0.8333, 0.2502], ["N", 0.5, 0.3333, 0.2502], ["N", 0.6667, 0.6667, 0.2502], ["N", 0.8333, 1.0, 0.2502], ["N", 0.6667, 0.1667, 0.2502], ["N", 0.8333, 0.5, 0.2502], ["N", 0.0, 0.8333, 0.2502], ["N", 1.0, 0.3333, 0.2502], ["H", 0.3333, 1.0, 0.2734], ["H", 0.1667, 0.1667, 0.2734], ["H", 0.3333, 0.5, 0.2734], ["H", 0.5, 0.8333, 0.2734], ["H", 0.6667, 0.6667, 0.2734], ["H", 0.6667, 0.1667, 0.2734], ["H", 0.8333, 0.5, 0.2734], ["H", 0.0, 0.8333, 0.2734], ["H", 1.0, 0.3333, 0.2734], ["O", 0.3198, 0.6533, 0.679], ["Sc", 0.3535, 0.9958, 0.8896], ["O", 0.8408, 0.83, 0.7962], ["O", 0.3506, 0.8123, 0.9032], ["O", 0.8622, 0.1711, 0.9601], ["O", 0.7019, 0.496, 0.7947], ["Sc", 0.139, 0.4415, 0.8628], ["O", 0.0988, 0.3929, 0.8161], ["O", 0.6614, 0.3268, 0.678], ["O", 0.7961, 0.1257, 0.8492], ["O", 0.0034, 0.0051, 0.8492], ["O", 0.6578, 0.9376, 0.7774], ["Sc", 0.5085, 0.8474, 0.9359], ["O", 0.4599, 0.1496, 0.7351], ["O", 0.6739, 0.5141, 0.7304], ["Hf", 0.8326, 0.5205, 0.7614], ["Sc", 0.6633, 0.6688, 0.7079], ["O", 0.3339, 0.3177, 0.7274], ["Hf", 0.0038, 0.3267, 0.9331], ["Sc", 0.6718, 0.6618, 0.8179], ["O", 0.8404, 0.1781, 0.676], ["O", 0.7163, 0.329, 0.8519], ["O", 0.3448, 0.3166, 0.912], ["Sc", 0.4614, 0.7624, 0.8711], ["O", 0.9938, 0.5029, 0.8474], ["Sc", 0.8246, 0.3292, 0.6975], ["O", 0.1914, 0.3352, 0.6774], ["Sc", 0.3453, 0.4963, 0.812], ["Sc", 0.3276, 0.9929, 0.705], ["O", 0.5128, 0.6549, 0.7928], ["O", 0.9974, 0.1577, 0.9068], ["O", 0.5026, 0.4743, 0.8327], ["O", 0.4416, 0.1957, 0.7956], ["Sc", 0.2984, 0.1737, 0.7646], ["O", 0.9428, 0.1526, 0.7928], ["Sc", 0.5756, 0.3484, 0.8234], ["O", 0.866, 0.333, 0.9026], ["O", 0.673, 0.8373, 0.9578], ["Sc", 0.1498, 0.6394, 0.7089], ["O", 0.8462, 0.85, 0.9076], ["O", 0.3198, 0.1013, 0.8559], ["O", 0.985, 0.6605, 0.7287], ["Sc", 0.1602, 0.171, 0.7028], ["O", 0.1614, 0.481, 0.7298], ["Hf", 0.0135, 0.8345, 0.9301], ["O", 0.1493, 0.8276, 0.6804], ["Sc", 0.9947, 0.8294, 0.8206], ["O", 0.3352, 0.823, 0.7267], ["Sc", 0.6266, 0.9909, 0.8195], ["Sc", 0.8293, 0.0232, 0.7018], ["Sc", 0.6779, 0.6653, 0.9279], ["O", 0.1685, 0.0279, 0.7982], ["O", 0.7533, 0.3134, 0.74], ["O", 0.6662, 0.8415, 0.6784], ["Sc", 0.4927, 0.8383, 0.6993], ["O", 0.5144, 0.5102, 0.9558], ["O", 0.238, 0.3068, 0.7844], ["Hf", 0.9908, 0.8267, 0.7079], ["O", 0.1808, 0.9902, 0.9079], ["O", 0.6871, 0.9941, 0.9037], ["Sc", 0.8487, 0.0044, 0.9368], ["O", 0.9885, 0.1509, 0.7323], ["O", 0.6928, 0.1856, 0.7981], ["O", 0.176, 0.3494, 0.9582], ["O", 0.3387, 0.6657, 0.9567], ["O", 0.9826, 0.677, 0.7893], ["Sc", 0.3263, 0.4909, 0.7066], ["Sc", 0.8542, 0.5438, 0.8759], ["O", 0.5044, 0.6721, 0.9071], ["Sc", 0.3445, 0.4863, 0.9308], ["O", 0.5074, 0.5017, 0.681], ["O", 0.1774, 0.8075, 0.8287], ["O", 0.9971, 0.0033, 0.6788], ["O", 0.1458, 0.8045, 0.958], ["O", 0.493, 0.6801, 0.7269], ["Hf", 0.1039, 0.6105, 0.8089], ["O", 0.1623, 0.0056, 0.728], ["Hf", 0.3323, 0.0025, 0.8188], ["O", 0.0156, 0.6781, 0.9052], ["Hf", 0.6045, 0.1099, 0.7574], ["O", 0.9925, 0.4967, 0.6792], ["O", 0.833, 0.7005, 0.6789], ["Sc", 0.8485, 0.9708, 0.7685], ["O", 0.3125, 0.6054, 0.848], ["Sc", 0.8712, 0.3047, 0.8203], ["O", 0.4631, 0.9784, 0.6759], ["O", 0.8382, 0.6913, 0.9567], ["Hf", 0.7014, 0.1787, 0.8844], ["Sc", 0.5386, 0.3391, 0.9241], ["O", 0.0, 0.9841, 0.9587], ["O", 0.4453, 0.9501, 0.7875], ["Sc", 0.8256, 0.962, 0.87], ["Sc", 0.4471, 0.7598, 0.7674], ["O", 0.5291, 0.1666, 0.9021], ["O", 0.3335, 0.1612, 0.6794], ["O", 0.8335, 0.8515, 0.7281], ["O", 0.9494, 0.4354, 0.781], ["Sc", 0.1686, 0.663, 0.9303], ["O", 0.2634, 0.623, 0.7854], ["O", 0.6471, 0.8332, 0.8457], ["O", 0.196, 0.2963, 0.8551], ["O", 0.0224, 0.4945, 0.9574], ["Sc", 0.1864, 0.1632, 0.8881], ["Sc", 0.0728, 0.3351, 0.7662], ["O", 0.6578, 0.0192, 0.7235], ["O", 0.8394, 0.6778, 0.847], ["O", 0.4914, 0.9814, 0.959], ["O", 0.1712, 0.4877, 0.9081], ["Sc", 0.1038, 0.1694, 0.8194], ["Sc", 0.522, 0.3387, 0.7081], ["O", 0.6146, 0.3092, 0.9599], ["O", 0.4763, 0.97, 0.8508], ["O", 0.6886, 0.5132, 0.9038]]}, "definitions": "The barrier for holes is the channel's valence edge less the insulator's, and that for electrons is the insulator's conduction edge less the channel's. By our own rule, the glass's valence edge passes over one filled level for every 20 anions, which in oxides usually puts it 0.2 to 0.7 eV under the highest, and with nitrogen can put it further. Its conduction edge passes over up to as many empty levels that are spread over fewer than ten atoms.", "run_times": ["r²SCAN and HSE06 on the channel's crystal (4 atoms): 11 s on 16 vCPUs (Intel Xeon).", "melt, quench and vibrations of the glass with PET-MAD, 6 runs (104 atoms): 899 to 1,171 s each on 4 vCPUs (Intel Xeon).", "r²SCAN relaxation of the glass in the DFT code, 6 runs (104 atoms): 169 to 584 s each on 16 vCPUs (AMD EPYC, Intel Xeon).", "levels of the glass in the DFT code, once with HSE06 and twice with dielectric-dependent PBE0, 6 runs (104 atoms): 291 to 599 s each on 16 vCPUs (AMD EPYC, Intel Xeon).", "melt and quench of the insulator on the channel with PET-MAD, 10 runs (281 atoms): 545 to 2,305 s each on 16 vCPUs (AMD EPYC, Intel Xeon).", "r²SCAN relaxation of the stack in the DFT code, 10 runs (371 atoms): 350 to 603 s each on 16 vCPUs (AMD EPYC, Intel Xeon)."]}